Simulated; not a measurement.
{"formula": "ZnBe3Se4", "space_group": "P-43m", "property": "second-order optical susceptibility", "method": {"name": "r²SCAN perturbation theory to third order, for the electrons at low frequency with the ions held", "program": "The DFT code, with our own scripts for the figures over directions", "known_error": "In our tests on 17 crystals with gaps over 1.5 eV in r²SCAN, a main entry was typically 15% from the one measured with infrared light and at worst 3 times it, in NaNO₂, and small entries were far rougher."}, "notes": ["The response has local fields but no excitons, and keeps r²SCAN's own gap, which is about 3.2 eV on its k-mesh, though a mesh can miss the band edges.", "d is half of χ⁽²⁾, in Voigt's notation with x, y and z along a, b and c. Symmetry, and Kleinman's at low frequency, gives the entries that aren't listed, and all change sign in the inverted crystal.", "A powder's d is Kurtz and Perry's root mean square over orientations, which ignores phase matching. The largest d is a size, without its sign.", "Miller's ratio is the powder's d over the cube of the mean linear susceptibility.", "A direction in square brackets is a lattice vector's.", "The remaining notes are on the crystal's structure and ground state.", "The gap in r²SCAN is typically 20 to 30% too narrow, by our tests."], "values": {"powder_d_pm_per_V": 5.22, "largest_d_with_pump_and_harmonic_polarised_alike_pm_per_V": 7.13, "light_polarised_for_that_d": "along [111]", "d_pm_per_V": {"d14": 6.18}, "refractive_index": 2.403, "miller_ratio_pm_per_V": 0.048}, "structure": {"cell": {"a": 5.293}, "sites": [["Zn", "1a", 0, 0, 0], ["Be", "3c", 0, 0.5, 0.5], ["Se", "4e", 0.2618, 0.2618, 0.2618]], "relaxed_in": "r²SCAN", "starting_structure": "a calculated one, made by putting other elements into a structure from the Materials Project or the Crystallography Open Database and relaxing it with the learned potential PET-OMat"}, "ground_state": {"method": "r²SCAN", "program": "dft", "energy_above_hull_meV_per_atom": 25, "magnetic_order": "none"}, "run_times": {"this_property": ["r²SCAN DFPT Raman tensors and χ⁽²⁾ with their ground state (8 atoms, 3×3×3 k-mesh, 5×5×5 k-mesh for the density and further k-points of its own for the field's response): 20 s on 16 vCPUs (AMD EPYC)."]}}